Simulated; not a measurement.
{"fragment": "SiIN(C(CH3)(NCH3))(CH3)", "formula": "SiC4H9N2I", "face": "CoSi(100)", "about": "Part of a network of reactions for the thermal atomic layer deposition of CoSi on itself. The slab was cut from the crystal at rev-vdW-DF2's lattice (a = 4.419 Å), and is 7.5 Å thick, with its lowest 50% of atoms held and Co and Si outermost. In rev-vdW-DF2 it had the lowest surface energy, by only 1 to 3%, of 29 endings of 6 low-index faces that aren't polar, each in its smallest cell, at chemical potentials midway between those of the film's equilibria with its two neighbouring solids. In rev-vdW-DF2's tests of this slab with Cl, CO and an adatom, a finer k-mesh than the energies' moved an energy of adsorption by up to 0.008 eV (0.5%), a wider cell (where the site was the same) by 0.005 eV (0.3%), and more held layers by 0.01 eV (0.7%), where the percentages are of those energies' mean size. The clean slab has no moment in rev-vdW-DF2, but r²SCAN+rVV10 has a magnetic state that is 20 meV an atom lower, which isn't used.", "method": "Plane-wave PAW DFT. rev-vdW-DF2 made the structures and vibrations, from starts that learned potentials proposed, and r²SCAN+rVV10, optB88-vdW and RPBE are single points on those structures. optB88-vdW is close kin to rev-vdW-DF2, so their agreement shows little, and RPBE has no dispersion, so it binds large fragments too weakly. A star marks what is adsorbed. Each fragment is alone in its cell on a clean face, where a film that grows is crowded and rough. Energies are electronic, with no zero-point energy unless they say so. The slab is Co48Si48, with its lowest 48 atoms held, in a cell of 1.17 nm² by 25 Å, with a dipole correction. Its k-mesh is 2×2 shifted for structures and 3×3 for energies, which are extrapolated from a Gaussian smearing of 0.2 eV. Each energy had a search for lower electronic states. rev-vdW-DF2's also tested for a magnet, and the other methods have spin only where it found one. Free molecules and solids were relaxed in rev-vdW-DF2 too, in cells and meshes of their own, and each method has one cutoff for them and the slab. Atoms count as bonded within 1.22 times the sum of their covalent radii plus 0.1 Å, and hollows of different stacking aren't told apart. Wavenumbers are with the slab held still, so by the reduced mass the stretch of a bond to one of its atoms is too low, by up to about half where that atom is much the lighter.", "search": "The learned potential PET-MAD relaxed 112 starts, which were made by docking it at random sites. It then tried 96 changes to the lowest. Another learned potential relaxed 144 more starts. DFT relaxed 5 of the proposed structures.", "known_errors": ["Against 9 binding energies of H, O and small molecules on Ru, Rh and Ir, derived from measurements, the mean absolute error was 0.33 eV (29% of the mean size) in rev-vdW-DF2, 0.49 (43%) in r²SCAN+rVV10, 0.33 (29%) in optB88-vdW and 0.29 (25%) in RPBE. In rev-vdW-DF2, all of them were too strong. RPBE's error is mostly that of NH₃ and two alkanes, which it binds too weakly or not at all. In rev-vdW-DF2, 7 differences between them of over 0.2 eV (0.61 on average) were 25% off, and 100% had the right sign. So rev-vdW-DF2 missed our pass mark (0.2 eV and 25%, with differences under 50% off and 85% right in sign). Trends between faces are barely tested. No measured case had a halogen, a precursor or a large ligand, or was on Mo or a compound.", "A random 75 early fragments were searched again, about three times as hard and from another seed. In rev-vdW-DF2 that found a state over 0.1 eV lower (3% of a mean formation energy) in 6 of them, by at most 0.8 eV. The larger ones among them had had about 50 to 65 starts on PET-MAD, where later ones have 112."], "first_starts_that_became_something_else_on_PET-MAD": {"SiN(C(CH3)(NCH3))(CH3)* + I*": 18, "[CH3][N]1[C]2([CH3])[N]([CH3])[Si]12[I]*": 6, "cyclo[C(CH3)N(CH3)SiIN(CH3)]*": 2, "cyclo[C(CH3)(NCH3)N(CH3)SiI]*": 2, "others": 2}, "formation_energy_eV": {"reaction": "4 CH4(g) + 2 NH3(g) + SiH4(g) + HI(g) → SiIN(C(CH3)(NCH3))(CH3)* + 9 H2(g)", "rev-vdW-DF2": 0.85, "r²SCAN+rVV10": 1.18, "optB88-vdW": 0.86, "RPBE": 3.58, "range": "2.73 eV, 169% of their mean size (0.33 eV without RPBE)", "signs": "agree"}, "in_rev-vdW-DF2": {"bonded": "N to 1 Co; Si to 2 Co and 2 Si; I to 1 Co and 1 Si", "bonds_to_the_slab_Å": {"N5–Co(s)": [2.02], "Si16–Co(s)": [2.2, 2.26], "Si16–Si(s)": [2.49, 2.87], "I17–Co(s)": [2.64], "I17–Si(s)": [3.03]}, "own_bonds_Å": {"C1–N5": 1.47, "N5–C6": 1.32, "C6–C7": 1.51, "C6–N11": 1.37, "N11–C12": 1.47, "N11–Si16": 1.79, "Si16–I17": 2.96}, "bader_charge_e": -0.02, "bader_charges_e": {"C1": 0.3, "N5": -1.09, "C6": 1.01, "C7": 0.02, "N11": -1.44, "C12": 0.32, "Si16": 1.03, "I17": -0.35}, "work_function_eV": {"clean": 4.79, "with_it": 3.74}, "d_band_centre_of_the_bonded_atoms_when_clean_eV": -1.12, "largest_move_of_a_slab_atom_Å": 0.26, "wavenumbers_cm-1": "39 42 59 70 93 100 102 142 162 197 203 217 256 277 287 333 375 452 474 527 558 673 837 968 998 1020 1073 1089 1104 1116 1160 1328 1353 1380 1407 1414 1424 1442 1450 1459 1463 1514 2908 2919 2951 2979 2986 3001 3026 3029 3082", "poses_and_their_eV_above_it_on_the_structures_mesh": [["N to 1 Co; Si to 2 Co and 2 Si; I to 1 Co and 1 Si", 0.0], ["N to 1 Si; Si to 2 Co and 2 Si; I to 1 Co", 0.03], ["N to 1 Co; Si to 2 Co and 2 Si; I to 1 Co", 0.05], ["N to 1 Co; N to 1 Si; Si to 2 Co and 3 Si; I to 1 Co", 0.07], ["N to 1 Co and 1 Si; Si to 2 Co and 2 Si; I to 1 Co", 0.12]], "structure_Å": "C1 0.00 0.00 2.62; H2 0.71 -0.12 1.80; H3 -0.27 -1.01 2.97; H4 0.52 0.53 3.44; N5 -1.18 0.73 2.15; C6 -1.86 1.35 3.09; C7 -1.56 1.10 4.55; H8 -0.69 1.70 4.87; H9 -1.33 0.05 4.73; H10 -2.40 1.38 5.19; N11 -2.84 2.26 2.79; C12 -3.80 2.69 3.82; H13 -3.33 3.31 4.60; H14 -4.57 3.30 3.32; H15 -4.30 1.83 4.28; Si16 -3.00 3.23 1.31; I17 -1.81 5.69 2.47; Co(s) -1.63 0.45 0.19; Co(s) -2.19 2.96 -0.78; Si(s) -3.28 5.20 -0.76; Si(s) -3.85 1.32 -0.04; Co(s) -4.71 3.55 -0.04; Si(s) -0.56 4.49 -0.02; Co(s) -1.66 6.60 0.00"}, "run_times": ["a search for a fragment's poses with the learned potential PET-MAD (113 atoms): 1,129 s on 16 vCPUs (AMD EPYC).", "relaxations with a learned potential, and not DFT (113 atoms): 41 s on one shared H100.", "rev-vdW-DF2 relaxation of a slab, 6 runs (96 to 113 atoms): 26 to 694 s each on 16 vCPUs (AMD EPYC, Intel Xeon).", "rev-vdW-DF2 single point on a slab, with a search for lower electronic states, 4 runs (96 to 113 atoms): 18 to 956 s each on 16 vCPUs (AMD EPYC, Intel Xeon).", "r²SCAN+rVV10 single point on a slab, with a search for lower electronic states, 2 runs (96 to 113 atoms): 173 to 465 s each on 16 vCPUs (AMD EPYC, Intel Xeon).", "optB88-vdW single point on a slab, with a search for lower electronic states, 2 runs (96 to 113 atoms): 42 to 51 s each on 16 vCPUs (AMD EPYC).", "RPBE single point on a slab, with a search for lower electronic states, 2 runs (96 to 113 atoms): 36 to 56 s each on 16 vCPUs (AMD EPYC).", "rev-vdW-DF2 force constants of an adsorbate by finite differences in the DFT code, 3 runs (113 atoms): 587 to 1,544 s each on 16 vCPUs (AMD EPYC, Intel Xeon)."]}